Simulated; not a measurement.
{"formula": "Zr2Rh5Ga", "space_group": "Pbam", "property": "Bader charges", "method": {"name": "r²SCAN, with Bader's analysis of the density", "program": "our DFT code", "known_error": "In our tests on over 100 crystals, our DFT code's and VASP's mean charges of an element differed by 0.01 e in the median, and by about 0.3 e at most, in perchlorates, where our DFT code's match a calculation with all the electrons."}, "notes": ["Sites are numbered by element in the order of the structure's list, and are given only where an element's atoms differ by 0.05 e or more.", "A Bader charge is not an oxidation state: in a salt it's usually smaller, and in an alloy it also counts how the atoms share the space.", "Our own script averages the atoms' charges, and gives any maximum of the density on a bond between two like atoms of a non-metal or metalloid to those atoms.", "Electrons between the atoms, as in an electride, count as an atom's unless the density has a maximum there."], "values": {"mean_charges_e": {"Zr": 1.74, "Rh": -0.76, "Ga": 0.33}, "charges_of_unlike_sites_e": {"Rh1": -0.76, "Rh2": -0.81, "Rh3": -0.71}, "mean_basin_volumes_Å3": {"Zr": 11.9, "Rh": 17.2, "Ga": 12.5}}, "structure": {"cell": {"a": 5.519, "b": 10.932, "c": 4.045}, "sites": [["Zr", "4g", 0.1902, 0.1381, 0], ["Rh", "2b", 0, 0, 0.5], ["Rh", "4g", 0.1956, 0.3895, 0], ["Rh", "4h", 0.0586, 0.747, 0.5], ["Ga", "2d", 0, 0.5, 0.5]], "relaxed_in": "r²SCAN", "starting_structure": "a calculated one from the Alexandria database"}, "ground_state": {"method": "r²SCAN", "program": "our DFT code", "energy_above_hull_meV_per_atom": 0, "magnetic_order": "none"}, "run_times": {"this_property": ["Our DFT code, r²SCAN single point with Bader charges (16 atoms, 378 k-points): 20 s on 16 vCPUs (AMD EPYC)."]}}